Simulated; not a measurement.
{"formula": "Al7BN8", "space_group": "Cm", "property": "a dopant's or impurity's charge states, levels and formation energy", "of": {"defect": "Br on N's site", "site": ["N", "2a", 0.4203, 0, 0.671]}, "series": ["Guests on N's site in Al7BN8 (Cm)", "Br on N's site in different crystals"], "results": {"r²SCAN": {"method": {"name": "r²SCAN supercell at one k-point, searched from several starting structures in PBEsol, corrected for its size, and set against HSE06's band edges, with the energies of the states that are stable or nearly so from a larger supercell of 240 atoms", "program": "VASP 6.6.1 for the supercells and the alignment of the band edges, and our DFT code for the host's permittivities, gap in HSE06 and competing phases, with our own scripts for the search, the relaxations and the size correction", "known_error": "As it's run here, against 16 measured levels of s and p elements on a site (12 in Si or Ge), this method was 0.09 eV off on average, or 7% of the gap (34% at worst), where guessing mid-gap is 31% off. That passed our mark. It gave no value for 2 more. The tests of the method as it's run here weren't blind: the calculation, and our rules for which values count, were refined after results on those cases had been seen, though nothing was fitted to them. Formation energies were checked only for 8 interstitial 3d metals in Si, and were 0.43 eV (16%) from measured ones on average, and mostly too low.", "formation_energies": "They are VASP's, all lowered by 0.15 eV, which is our DFT code's difference from it on single points at a charge of +2, each with its own elements. That is because VASP's PAW files here are lighter."}, "values": {"host_band_gap_in_HSE06_eV": 5.08, "stable_charges": null, "transition_levels": [{"charges": "+2/+1", "above_valence_band_eV": null, "below_conduction_band_eV": null}], "formation_energy_with_fermi_level_at_valence_band_top_eV": {"+2": -1.75, "+1": null}, "formation_energy_with_fermi_level_in_mid_gap_eV": 3.33, "growth_for_these_energies": {"favours_the_defect": "most", "chemical_potentials_from_elements_at_0_K_eV": {"Br": -1.5, "N": -2.75}, "in_equilibrium_with": ["the phases into which the crystal would decompose, in its place", "elemental B", "solid AlBr₃ from the Materials Project", "solid BN from the Materials Project", "solid AlN from the Materials Project"]}}, "bader_charges": {"method": "Bader's partition of r²SCAN's density in our DFT code, on VASP's structures and spins, in units of e. They are usually much smaller than formal charges.", "doubt": "For this defect, or for many in silicon, our DFT code warned of the partition, or left some electrons in basins without a nucleus. So all these charges may be far off.", "by_the_cell's_charge": {"+2": {"guest": -0.91, "atom_that_it_replaces": -2.43, "nearest_neighbours": [{"element": "Al", "count": 3, "mean_charge": 2.49, "in_the_perfect_crystal": 2.5}, {"element": "B", "count": 1, "mean_charge": 2.2, "in_the_perfect_crystal": 2.16}]}, "0": {"guest": -0.98, "atom_that_it_replaces": -2.43, "nearest_neighbours": [{"element": "Al", "count": 3, "mean_charge": 2.47, "in_the_perfect_crystal": 2.5}, {"element": "B", "count": 1, "mean_charge": 2.19, "in_the_perfect_crystal": 2.16}]}, "−2": {"guest": -0.95, "atom_that_it_replaces": -2.43, "nearest_neighbours": [{"element": "Al", "count": 3, "mean_charge": 2.29, "in_the_perfect_crystal": 2.5}, {"element": "B", "count": 1, "mean_charge": 0.9, "in_the_perfect_crystal": 2.16}]}}}, "second_code": {"method": "Our DFT code repeated the stable states in r²SCAN as single points on VASP's structures and spins, with its own PAW files and its own energies of the elements. It then searched each for a lower electronic state, with the spin free and the atoms held. The structures, the band edges, any change in a larger supercell and any hydrogen-like estimate are taken from the first calculation, so those aren't checked.", "formation_energy_from_the_elements_in_mid_gap": {"VASP_eV": 4.73, "dft_eV": 4.58, "difference_as_percent": -3.2}, "search_by_charge": {"+2": "It found no state more than 0.05 eV lower.", "0": "It found no state more than 0.05 eV lower.", "−2": "It found no state more than 0.05 eV lower."}}}, "HSE06": {"method": {"name": "HSE06 supercell at one k-point, with the atoms relaxed from where r²SCAN left them after a search in PBEsol, and corrected for its size, with r²SCAN's changes of energy in a larger supercell of 240 atoms", "program": "Our DFT code, after the semilocal runs in VASP 6.6.1, with our own scripts for the search, the relaxations and the size correction", "known_error": "As it's run here, against 18 measured levels of s and p elements on a site (13 in Si or Ge), this method was 0.08 eV off on average, or 9% of the gap (36% at worst), and mostly too high, where guessing mid-gap is 32% off. That passed our mark. The tests of the method as it's run here weren't blind: the calculation, and our rules for which values count, were refined after results on those cases had been seen, though nothing was fitted to them."}, "values": {"host_band_gap_eV": 5.04, "stable_charges": null, "transition_levels": [{"charges": "+2/0", "above_valence_band_eV": null, "below_conduction_band_eV": null}, {"charges": "0/-2", "above_valence_band_eV": null, "below_conduction_band_eV": null}]}}, "DD-RSH-CAM": {"method": {"name": "DD-RSH-CAM supercell at one k-point, with the atoms relaxed from where r²SCAN left them after a search in PBEsol, and corrected for its size, with r²SCAN's changes of energy in a larger supercell of 240 atoms", "program": "Our DFT code, after the semilocal runs in VASP 6.6.1, with our own scripts for the search, the relaxations and the size correction", "known_error": "As it's run here, against 16 measured levels of s and p elements on a site (13 in Si or Ge), this method was 0.10 eV off on average, or 10% of the gap (42% at worst), and mostly too high, where guessing mid-gap is 31% off. That passed our mark. It gave no value for 2 more. The tests of the method as it's run here weren't blind: the calculation, and our rules for which values count, were refined after results on those cases had been seen, though nothing was fitted to them."}, "values": {"host_band_gap_eV": 5.89, "stable_charges": null, "transition_levels": [{"charges": "+2/0", "above_valence_band_eV": null, "below_conduction_band_eV": null}, {"charges": "0/-2", "above_valence_band_eV": null, "below_conduction_band_eV": null}]}}}, "formation_energy_from_the_elements_in_mid_gap": {"about": "The guest comes from its element at 0 K, and any atom that it replaces returns to its own, so no compound limits their chemical potentials. The Fermi level is in the middle of HSE06's gap, and each method has its own lowest charge there. The elements have r²SCAN's structures and magnetic orders in each method, but for weak moments and moves worth under 0.05 eV, and any change that r²SCAN found in a larger supercell is added in each. Unless it's noted otherwise, the r²SCAN and rev-vdW-DF2 values are VASP's, shifted by our DFT code's difference from it on single points in r²SCAN. The HSE06 value comes from the same code and supercells as its levels, with no dispersion forces. The rev-vdW-DF2 value comes from single points in VASP on r²SCAN's structures and spins, at each charge within 0.5 eV of the lowest in r²SCAN. HSE06's and rev-vdW-DF2's formation energies haven't been checked against measurements.", "r²SCAN": {"program": "VASP, shifted towards our DFT code", "charge": 2, "energy_eV": 4.58}, "HSE06": {"program": "our DFT code", "charge": 2, "energy_eV": 4.35, "by_charge_with_fermi_level_at_valence_band_top_eV": {"+2": -0.69}}, "rev-vdW-DF2": {"program": "VASP, shifted towards our DFT code", "charge": 2, "energy_eV": 4.74}, "agreement": {"on_the_sign": "they agree", "spread_eV": 0.39, "spread_as_percent_of_the_mean_size": 9}}, "explaining_quantities": {"about": "These are for the first supercell, and the charges that came out stable, except those whose energy is only an estimate. Each functional relaxes from the last one's structure, and stops once it's predicted to gain under 8 meV more (16 in r²SCAN, after its first step), so distances may be a few hundredths of an Å off its own minimum, or still the last one's. One k-point can split bonds that should be equal, by as much as 6% for a soft centre in a narrow gap, and so a splitting of that size doesn't show a real distortion. A guest's move off its site may be false too. Orbitals are Kohn–Sham ones at the supercell's one k-point, which misses the band edges, and count from that functional's own valence-band top with no correction for the cell's charge, so they aren't transition levels. The nearest atoms needn't all be bonded.", "host_band_edges_on_r²SCAN's_structure_with_the_mean_potentials_aligned": {"r²SCAN": {"valence_band_top_eV": 0.0, "conduction_band_bottom_eV": 4.35}, "HSE06": {"valence_band_top_eV": -0.65, "conduction_band_bottom_eV": 4.43}}, "host_static_permittivity_in_r²SCAN_principal_values": [8.9, 9.5, 9.6], "r²SCAN": {"moments_and_shares": "within VASP's atomic spheres", "nearest_atoms_of_the_replaced_atom_Å": {"B": [1.63], "Al": [1.89, 1.91, 1.91]}, "by_charge": {"+2": {"is_settled": false, "nearest_atoms_Å": {"Al": [2.29, 2.31, 2.31], "B": [2.36]}, "guest_off_its_site_Å": 0.15, "largest_move_of_a_host_atom_Å": 0.58, "the_cell's_moment_μB": 0, "highest_filled_orbital": {"eV": -0.24, "percent_on_the_guest": 0}, "lowest_empty_orbital": {"eV": 4.74, "percent_on_the_guest": 1}}, "0": {"is_settled": false, "nearest_atoms_Å": {"Al": [2.29, 2.3, 2.31], "B": [2.3]}, "guest_off_its_site_Å": 0.06, "largest_move_of_a_host_atom_Å": 0.62, "the_cell's_moment_μB": 0, "highest_filled_orbital": {"eV": 2.8, "percent_on_the_guest": 5}, "lowest_empty_orbital": {"eV": 4.72, "percent_on_the_guest": 11}}, "-2": {"is_settled": false, "nearest_atoms_Å": {"B": [1.9], "Al": [2.51, 2.54], "N": [2.54]}, "guest_off_its_site_Å": 1.79, "largest_move_of_a_host_atom_Å": 1.67, "the_cell's_moment_μB": 0, "highest_filled_orbital": {"eV": 2.51, "percent_on_the_guest": 3}, "lowest_empty_orbital": {"eV": 4.62, "percent_on_the_guest": 4}}}}, "HSE06": {"moments_and_shares": "Hirshfeld's and Voronoi's, in our DFT code", "nearest_atoms_of_the_replaced_atom_Å": {"B": [1.63], "Al": [1.89, 1.91, 1.91]}, "by_charge": {"+2": {"is_settled": false, "nearest_atoms_Å": {"Al": [2.31, 2.33, 2.33], "B": [2.36]}, "guest_off_its_site_Å": 0.15, "largest_move_of_a_host_atom_Å": 0.59, "the_cell's_moment_μB": 0, "highest_filled_orbital": {"eV": -0.25, "percent_on_the_guest": 0}, "lowest_empty_orbital": {"eV": 5.44, "percent_on_the_guest": 1}}, "0": {"is_settled": false, "nearest_atoms_Å": {"B": [2.31], "Al": [2.31, 2.32, 2.32], "N": [2.87, 2.87]}, "guest_off_its_site_Å": 0.06, "largest_move_of_a_host_atom_Å": 0.62, "the_cell's_moment_μB": 0, "highest_filled_orbital": {"eV": 3.03, "percent_on_the_guest": 3}, "lowest_empty_orbital": {"eV": 5.47, "percent_on_the_guest": 6}}, "-2": {"is_settled": false, "nearest_atoms_Å": {"B": [1.88], "Al": [2.53, 2.55], "N": [2.55]}, "guest_off_its_site_Å": 1.78, "largest_move_of_a_host_atom_Å": 1.67, "the_cell's_moment_μB": 0, "highest_filled_orbital": {"eV": 2.83, "percent_on_the_guest": 3}, "lowest_empty_orbital": {"eV": 5.41, "percent_on_the_guest": 2}}}}, "DD-RSH-CAM": {"moments_and_shares": "Hirshfeld's and Voronoi's, in our DFT code", "nearest_atoms_of_the_replaced_atom_Å": {"B": [1.63], "Al": [1.89, 1.91, 1.91]}, "by_charge": {"+2": {"is_settled": false, "nearest_atoms_Å": {"Al": [2.31, 2.33, 2.33], "B": [2.37]}, "guest_off_its_site_Å": 0.15, "largest_move_of_a_host_atom_Å": 0.59, "the_cell's_moment_μB": 0, "highest_filled_orbital": {"eV": -0.26, "percent_on_the_guest": 1}, "lowest_empty_orbital": {"eV": 6.34, "percent_on_the_guest": 1}}, "0": {"is_settled": false, "nearest_atoms_Å": {"Al": [2.31, 2.32, 2.33], "B": [2.31], "N": [2.85, 2.87, 2.88]}, "guest_off_its_site_Å": 0.06, "largest_move_of_a_host_atom_Å": 0.62, "the_cell's_moment_μB": 0, "highest_filled_orbital": {"eV": 3.28, "percent_on_the_guest": 3}, "lowest_empty_orbital": {"eV": 6.43, "percent_on_the_guest": 5}}, "-2": {"is_settled": false, "nearest_atoms_Å": {"B": [1.88], "Al": [2.52, 2.55], "N": [2.55]}, "guest_off_its_site_Å": 1.78, "largest_move_of_a_host_atom_Å": 1.66, "the_cell's_moment_μB": 0, "highest_filled_orbital": {"eV": 3.04, "percent_on_the_guest": 3}, "lowest_empty_orbital": {"eV": 6.29, "percent_on_the_guest": 2}}}}}, "structure": {"host": {"relaxed_in": "r²SCAN", "relaxed_by": "our DFT code", "cell": {"a": 9.766, "b": 6.092, "c": 7.183, "beta": 132.7}, "sites": [["Al", "2a", 0, 0, 0], ["Al", "2a", 0.0951, 0, 0.6771], ["Al", "2a", 0.5158, 0, 0.004], ["Al", "4b", 0.2637, 0.2519, 0.5113], ["Al", "4b", 0.3422, 0.2447, 0.1726], ["B", "2a", 0.5887, 0, 0.6741], ["N", "2a", 0.3234, 0, 0.0039], ["N", "2a", 0.4203, 0, 0.671], ["N", "2a", 0.7938, 0, 0.9766], ["N", "2a", 0.9055, 0, 0.6749], ["N", "4b", 0.0727, 0.2707, 0.5221], ["N", "4b", 0.1504, 0.2458, 0.1743]], "starting_structure": "an ordered model of a disordered alloy, made by putting other elements into a structure from the Materials Project or the Crystallography Open Database and relaxing it with the learned potential PET-OMat"}, "defect_in_r²SCAN": {"supercell_vectors_Å": [[9.766, 0.0, 0.005], [4.883, -9.137, 0.003], [-0.018, 0.0, -10.558]], "the_16_nearest_atoms_from_the_guest_by_charge_Å": {"+2, not settled": [["Al", -0.75, 0.0, 2.17], ["Al", -0.84, 1.89, -1.02], ["Al", -0.84, -1.9, -1.02], ["B", 2.36, 0.0, 0.05], ["N", 2.41, 0.0, 1.61], ["N", 2.46, 1.36, -0.74], ["N", 2.46, -1.37, -0.74], ["N", -0.06, 1.53, -2.62], ["N", -0.06, -1.53, -2.62], ["Al", -3.04, 0.0, 0.06], ["N", -0.02, 3.08, 0.04], ["N", -0.02, -3.09, 0.04], ["N", -2.53, 0.0, 1.83], ["N", -0.05, 1.56, 2.72], ["N", -0.05, -1.56, 2.72], ["N", -2.63, 1.68, -0.79]], "0, not settled": [["Al", -0.87, 0.0, 2.12], ["B", 2.3, 0.0, 0.01], ["Al", -1.0, 1.78, -1.06], ["Al", -1.0, -1.79, -1.06], ["N", 2.36, 0.0, 1.58], ["N", 2.41, 1.36, -0.77], ["N", 2.41, -1.37, -0.77], ["N", -0.14, -3.03, -0.02], ["N", -0.14, 3.03, -0.02], ["Al", -3.06, 0.0, -0.2], ["N", -0.12, -1.54, -2.65], ["N", -0.12, 1.54, -2.65], ["N", -0.14, -1.55, 2.69], ["N", -0.14, 1.55, 2.69], ["N", -2.62, 0.0, 1.7], ["N", -2.79, 1.9, -0.72]], "-2, not settled": [["B", 0.07, -1.62, 0.99], ["Al", 0.15, 0.89, -2.34], ["Al", 0.15, 2.5, 0.41], ["N", 1.16, 1.97, -1.11], ["Al", -2.4, 0.76, -0.4], ["N", 0.8, -2.49, -0.25], ["N", 0.76, -1.01, 2.33], ["Al", 2.68, 0.91, -0.49], ["N", -1.71, 2.3, 0.45], ["N", -1.75, 0.78, -2.2], ["Al", 0.17, -2.29, -2.08], ["Al", 0.18, 0.67, 3.06], ["Al", -2.22, -0.93, 2.07], ["N", 0.79, 2.22, 2.15], ["N", 0.78, -0.76, -3.01], ["N", 3.13, -0.68, 0.45]]}}}, "notes": {"on all the methods": ["Charges from +2 to −4 were calculated, in a supercell of 96 atoms whose images lie 9.8 Å apart. There, at one mean-value k-point, away from Γ, VASP relaxed 161 defect structures with PBEsol, and then, with r²SCAN, the best at each charge that the defect held. A relaxation stops, often at its first step in the second functional, once it is predicted to gain under 4 meV more in the first or 8 meV in the second (16 after its first step), and that gain is counted. One that runs out of steps may have up to 50 meV left. The size correction (after Kumagai and Oba) uses a static permittivity of 8.9 to 9.6 by axis. Of the structures in PBEsol, 56 began from random distortions on the reported site, at charges of +2, +1, 0, −1, −2 and −3. Where PBEsol left other forms near the best there, the lowest few were relaxed in r²SCAN too. Last, five in PBEsol began from the best structure of a nearby charge. That stage, with its finds carried to nearby charges, lowered the first supercell's own state by 0.86 eV at −2, 0.32 eV at −3 and 0.23 eV at −4. Each of three sites of N had its own search through the charges. The numbers here are for the site N2, on which the defect costs least in PBEsol at a charge of +2. Of the six sites that N has, only three were calculated.", "The levels on the other sites are only for information, and are from r²SCAN's energies in the first supercell, counted from HSE06's valence-band top. On N6 it costs 1.18 eV more in mid-gap, and has (+2/0) unsettled at 4.12 eV; (0/−2) at 5.00 eV. On N4 it costs 2.25 eV more in mid-gap, and has (+2/0) unsettled at 3.61 eV; (0/−1) at 4.29 eV; (−1/−2) at 4.51 eV. So a lower state on another site may have been missed.", "Only the nearest neighbours are listed, so longer bonds may be left out.", "An element's sites are numbered in the order in which the structure lists them.", "Every value leaves out spin–orbit coupling, which in r²SCAN hardly changes the host's gap.", "The host was relaxed with its symmetry kept. On a coarser k-mesh that both codes took, VASP's gap with the supercell's PAW files differs from our DFT code's in HSE06 by −0.005 eV (−0.1%), and in DD-RSH-CAM by −0.019 eV (−0.3%).", "DD-RSH-CAM's share of exact exchange comes from the electronic permittivity in r²SCAN, and wasn't made self-consistent. Fitted to the screening in the random-phase approximation on r²SCAN's bands, its inverse range is 1.45 Å⁻¹.", "The search can still miss a lower structure. In 91 settled defects of a random sample, twelve further random starting structures at each charge that they held lowered the least energy at some Fermi level by over 0.1 eV in 11, in r²SCAN's first supercell. The median of those falls was 0.4 eV (17% of the gap), and the largest 1.9 eV. Counting unstable charges too, 27 of 424 states fell by over 0.1 eV. This record's values include no such further random structures.", "At a charge of −3 and −4, the stage with random starts replaced the search's earlier state, for a gain of under 0.5 eV. That earlier state didn't go on to any larger supercell or hybrid, where it could be the lower. ", "To scale any error here, 0.1 eV is 2% of this crystal's gap in HSE06. The tests and other runs of ours that the methods' notes cite mostly used earlier builds of the programs."], "on r²SCAN": ["Aligned by the mean electrostatic potential, HSE06's valence-band top lies 0.65 eV below r²SCAN's, and its conduction-band bottom 0.08 eV above r²SCAN's, whose gap is 4.35 eV with the supercell's settings. Unless it is said below, a deep level stays put while those edges move, so its depth changes by that edge's shift.", "With r²SCAN, VASP also relaxed the states that are stable or nearly so in a larger supercell, of 240 atoms whose images lie 14.4 Å apart, and corrected them likewise. That changed their energies by −0.11 eV at +2, +0.11 eV at 0, +0.17 eV at −1 and −0.24 eV at −2. The results include those changes, while the structures and the relaxation that follows a capture are the first cell's. Any other charge takes the change of the nearest one that was repeated. Counting from the valence-band top, the first cell alone gave (+2/0) unsettled at 4.17 eV; (0/−2) at 4.61 eV. Not all of that is settled. A still larger cell might move (0/−2) and the formation energy by up to as much again, either way.", "The level (+2/+1) isn't settled: at a charge of +1, the search for a trapped electron found, as its lowest, one that has at most a quarter of its orbital on any one atom, and whose depth this method can't give. Whatever that state's energy, the charges +2 and 0 cross 4.28 eV above the valence-band top and 0.80 eV below the conduction-band bottom.", "At a charge of +2, it has 3 Al at 2.30 Å and 1 B at 2.36 Å, where N had 1 B at 1.63 Å and 3 Al at 1.90 Å. At a charge of 0, it has 3 Al at 2.30 Å and 1 B at 2.30 Å, where N had 1 B at 1.63 Å and 3 Al at 1.90 Å. At a charge of −2, it has 1 B at 1.90 Å and 3 Al at 2.51 to 2.55 Å, where N had 1 B at 1.63 Å and 3 Al at 1.90 Å (of which 2 Al are now 3.18 to 3.25 Å away), and lies 1.8 Å off the site, and one N atom has moved 1.7 Å away from the defect's site.", "These energies put the crystal 135 meV per atom above its competing phases of other formulas, so it is taken as level with them, which narrows the chemical potentials' range or fixes them.", "The following capture's numbers are only for information, and aren't settled, since the energy of one of its two charges isn't. At a charge of −2 the defect can capture a hole from the valence-band top, which frees 4.10 eV. Of that relaxation, 0.25 eV is the correction for the cell's size, mostly for the ions' polarisation beyond it. The motion and its forces are only those within the cell. An atom moves by 1.5 Å or more, even to the nearest copy of the final structure. Any error in HSE06's gap passes into these energies. So this capture's relaxation probably includes a step from one well to another, which one pair of parabolas doesn't describe, and no phonon energy, Huang–Rhys factor, barrier or width is given. This capture is at the level (−1/−2), 4.10 eV above the valence-band top and 0.99 eV below the conduction-band bottom. That isn't among the levels above, since the state at a charge of −1 misses being stable by 0.34 eV where it comes nearest. In that state, with one unpaired electron and 74% of the atoms' spin on three N, two Al and two B, it has 3 Al at 2.30 Å, 1 B at 2.36 Å and 1 N at 2.80 Å, where N had 1 B at 1.63 Å, 3 Al at 1.90 Å and 1 N at 2.70 Å.", "These further numbers aren't settled. A state at a charge of +1 isn't counted, since a carrier might trap itself more deeply. If it is counted, then by r²SCAN's own states, at +2, +1, 0, −1, −2, −3 and −4, the metastable (+2/+1) lies 0.79 eV below the conduction-band bottom. At a charge of +1 the search for a trapped electron found one that is bound by 1.16 eV, but only 15% of it lies on its leading atom. The distortion that traps the electron costs 1.43 eV, so that its light would peak at 2.49 eV.", "Whether a charge more negative than +1 is stable isn't known, since that turns on an energy that this method can't give.", "These numbers aren't settled, and are only for information. The charges that came out stable are +2, 0 and −2. With the Fermi level at the valence-band top, the formation energy came out at 3.08 eV or less at a charge of +1, 6.81 eV at 0, 11.58 eV at −1, 15.68 eV at −2, 21.34 eV at −3 and 27.09 eV at −4. A bound isn't a run's energy, but that of the next charge with a weakly bound carrier added. Counted from the valence-band top, the runs put the level (+2/0) at 4.28 eV and the level (0/−2) at 4.43 eV.", "Br₂ and N₂ are taken as no richer than at 1000 K and 1 bar, and all else is at 0 K. With the Fermi level less than 0.88 eV above the valence-band top its energy is below zero, so it would form until it had pushed the Fermi level back. No growth is in equilibrium with so unstable a crystal. ", "The supercell's shape and volume were held, and the strain around this Br reaches its images, so the formation energies may be too high or too low.", "HSE06 often makes so wide a gap too narrow, by a few tenths of an eV or, in the widest, by over 2 eV, so levels may lie further from one edge or both than is given, and one just inside the true gap may be missed. The edges' error also passes into the formation energies of charged states, and of those with a shallow or localised carrier.", "The chemical potentials rest on energies at 0 K in r²SCAN, by our DFT code, of the elements, the host and any competing phases, each relaxed within its symmetry and searched for lower magnetic states in small cells. Those phases were picked from lists of known and predicted crystals by earlier calculations and learned potentials' estimates, so one may have been missed. Unmeasured cells that seem to be only the host with a little of the guest weren't counted.", "The potentials depend on a compound that is made of molecules, and is counted as a solid at 0 K. If it's a gas in a real growth, the defect's cost could differ by an eV or more."], "on HSE06": ["Our DFT code then relaxed the perfect cell and seven of the defect's structures in HSE06, on the same lattice. The perfect cell's atoms moved by up to 0.01 Å, which gained 0.01 eV, and the defect's structures were given the same moves beforehand. The valence-band top and the gap of 5.04 eV are HSE06's by our DFT code for the crystal's own cell, whose atoms were relaxed likewise, but on a k-mesh and with its symmetry kept. That narrowed the gap by 0.04 eV.", "At each structure's end our DFT code searched for a lower electronic state, with the net spin free. The atoms were held in that search, so it can miss a state that is lower only once they have moved. For the states that count it found none more than 0.03 eV lower.", "With r²SCAN, VASP also relaxed the states that are stable or nearly so in a larger supercell, of 240 atoms whose images lie 14.4 Å apart, and corrected them likewise. That changed their energies by −0.11 eV at +2, +0.11 eV at 0, +0.17 eV at −1 and −0.24 eV at −2. HSE06 wasn't run in that cell, and its energies at those charges are given the same changes. A still larger cell might move a level by up to as much again, either way. Any other charge takes the change of the nearest one that was repeated.", "As the Fermi level rises through the gap, the defect's charge seems to go from +2 to 0, then −2. (+2/0) isn't settled: at a charge of +1, the search for a trapped electron found, as its lowest, one that has at most a quarter of its orbital on any one atom, and whose depth this method can't give. Whatever that state's energy, the charges +2 and 0 cross 4.15 eV above the valence-band top and 0.90 eV below the conduction-band bottom. The charge of 0 may not be stable at all, since the state at a charge of +1 may lie lower. (0/−2) isn't settled, and came out 4.30 eV above the valence-band top and 0.75 eV below the conduction-band bottom. It takes more than one electron at once (negative U), and there the charge −1 lies 0.37 eV higher.", "Counting from the valence-band top, the study from r²SCAN's energies, in HSE06's gap of 5.08 eV on r²SCAN's structure, has (+2/0) unsettled at 4.28 eV; (0/−2) at 4.43 eV. Not all of that study's levels are settled.", "At a charge of +2, it has 3 Al at 2.32 Å and 1 B at 2.36 Å, where N had 1 B at 1.63 Å and 3 Al at 1.90 Å. At a charge of 0, it has 3 Al at 2.32 Å and 1 B at 2.31 Å, where N had 1 B at 1.63 Å and 3 Al at 1.90 Å. At a charge of −2, it has 1 B at 1.88 Å and 3 Al at 2.53 to 2.56 Å, where N had 1 B at 1.63 Å and 3 Al at 1.90 Å (of which 2 Al are now 3.17 to 3.24 Å away), and lies 1.8 Å off the site, and one N atom has moved 1.7 Å away from the defect's site.", "The defect's own relaxation in HSE06 gained 0.02 eV at +2, 0.02 eV at 0, 0.03 eV at −1, 0.01 eV at −2, 0.01 eV at −3 and 0.02 eV at −4.", "The following capture's numbers are only for information, and aren't settled, since one of its two states isn't counted as stable. At a charge of −2 the defect can capture a hole from the valence-band top, which frees 3.93 eV. Of that relaxation, 0.25 eV is the correction for the cell's size, mostly for the ions' polarisation beyond it. The motion and its forces are only those within the cell. An atom moves by 1.5 Å or more, even to the nearest copy of the final structure. Any error in HSE06's gap passes into these energies. So this capture's relaxation probably includes a step from one well to another, which one pair of parabolas doesn't describe, and no phonon energy, Huang–Rhys factor, barrier or width is given. This capture is at the level (−1/−2), 3.93 eV above the valence-band top and 1.12 eV below the conduction-band bottom. That isn't among the levels above, since the state at a charge of −1 misses being stable by 0.37 eV where it comes nearest. In that state, with one unpaired electron and 70% of the atoms' spin on three Al and three N, it has 3 Al at 2.32 Å, 1 B at 2.36 Å and 1 N at 2.79 Å, where N had 1 B at 1.63 Å, 3 Al at 1.90 Å and 1 N at 2.69 Å.", "These further numbers aren't settled. A state at a charge of +1 isn't counted, since a carrier is held only weakly or loosely, and a distortion that wasn't calculated might trap it. If it is counted, then by HSE06's own states, at +2, +1, 0, −1, −2, −3 and −4, the metastable (+2/+1) lies 0.83 eV below the conduction-band bottom, and the uncounted state at a charge of +1 misses being stable by 0.07 eV.", "HSE06 often makes so wide a gap too narrow, by a few tenths of an eV or, in the widest, by over 2 eV, so levels may lie further from one edge or both than is given, and one just inside the true gap may be missed."], "on DD-RSH-CAM": ["Our DFT code then relaxed the perfect cell and seven of the defect's structures in DD-RSH-CAM, on the same lattice. The perfect cell's atoms hardly moved. The valence-band top and the gap of 5.89 eV are DD-RSH-CAM's by our DFT code for the crystal's own cell, whose atoms were relaxed likewise, but on a k-mesh and with its symmetry kept. That hardly changed the gap. DD-RSH-CAM's share of exact exchange falls from 100% at short range to 23% at long range, which is the inverse of the crystal's electronic permittivity, and is half way between at 0.3 Å.", "At each structure's end our DFT code searched for a lower electronic state, with the net spin free. The atoms were held in that search, so it can miss a state that is lower only once they have moved. For the states that count it found none more than 0.03 eV lower.", "With r²SCAN, VASP also relaxed the states that are stable or nearly so in a larger supercell, of 240 atoms whose images lie 14.4 Å apart, and corrected them likewise. That changed their energies by −0.11 eV at +2, +0.11 eV at 0, +0.17 eV at −1 and −0.24 eV at −2. DD-RSH-CAM wasn't run in that cell, and its energies at those charges are given the same changes. A still larger cell might move a level by up to as much again, either way. Any other charge takes the change of the nearest one that was repeated.", "As the Fermi level rises through the gap, the defect's charge seems to go from +2 to 0, then −2. (+2/0) isn't settled: at a charge of +1, the search for a trapped electron found, as its lowest, one that has at most a quarter of its orbital on any one atom, and whose depth this method can't give. The charge of 0 may not be stable at all, since the state at a charge of +1 may lie lower. (0/−2) isn't settled, and came out 4.94 eV above the valence-band top and 0.95 eV below the conduction-band bottom. It takes more than one electron at once (negative U), and there the charge −1 lies 0.32 eV higher.", "Counting from the valence-band top, the study from r²SCAN's energies, in HSE06's gap of 5.1 eV, has (+2/0) unsettled at 4.28 eV; (0/−2) at 4.43 eV. That puts (0/−2) 0.65 eV below HSE06's conduction-band bottom. Not all of that study's levels are settled.", "At a charge of +2, it has 3 Al at 2.32 Å and 1 B at 2.37 Å, where N had 1 B at 1.63 Å and 3 Al at 1.90 Å. At a charge of 0, it has 3 Al at 2.32 Å and 1 B at 2.31 Å, where N had 1 B at 1.63 Å and 3 Al at 1.90 Å. At a charge of −2, it has 1 B at 1.88 Å and 3 Al at 2.52 to 2.56 Å, where N had 1 B at 1.63 Å and 3 Al at 1.90 Å (of which 2 Al are now 3.18 to 3.26 Å away), and lies 1.8 Å off the site, and one N atom has moved 1.7 Å away from the defect's site.", "The defect's own relaxation in DD-RSH-CAM gained 0.02 eV at +2, 0.03 eV at 0, 0.04 eV at −1, 0.02 eV at −2, 0.02 eV at −3 and 0.03 eV at −4.", "The following capture's numbers are only for information, and aren't settled, since one of its two states isn't counted as stable. At a charge of −2 the defect can capture a hole from the valence-band top, which frees 4.63 eV. Of that relaxation, 0.25 eV is the correction for the cell's size, mostly for the ions' polarisation beyond it. The motion and its forces are only those within the cell. An atom moves by 1.5 Å or more, even to the nearest copy of the final structure. Any error in DD-RSH-CAM's gap passes into these energies. So this capture's relaxation probably includes a step from one well to another, which one pair of parabolas doesn't describe, and no phonon energy, Huang–Rhys factor, barrier or width is given. This capture is at the level (−1/−2), 4.63 eV above the valence-band top and 1.27 eV below the conduction-band bottom. That isn't among the levels above, since the state at a charge of −1 misses being stable by 0.32 eV where it comes nearest. In that state, with one unpaired electron and 70% of the atoms' spin on three Al and three N, it has 3 Al at 2.32 Å, 1 B at 2.37 Å and 1 N at 2.80 Å, where N had 1 B at 1.63 Å, 3 Al at 1.90 Å and 1 N at 2.69 Å.", "These further numbers aren't settled. A state at a charge of +1 isn't counted, since a carrier is held only weakly or loosely, and a distortion that wasn't calculated might trap it. If it is counted, then by DD-RSH-CAM's own states, at +2, +1, 0, −1, −2, −3 and −4, the metastable (+2/+1) lies 1.09 eV below the conduction-band bottom, and the uncounted state at a charge of +1 misses being stable by 0.05 eV."]}, "run_times": ["HSE06 single point, with a search for lower states, in our DFT code, 2 runs (96 atoms): 156 to 457 s each on 8 vCPUs (AMD EPYC, Intel Xeon).", "HSE06 relaxation, with a search for lower states, in our DFT code, 8 runs (96 atoms): 151 to 1,810 s each on 8 vCPUs (AMD EPYC, Intel Xeon).", "HSE06 band edges of the host in our DFT code (16 atoms): 18 s on 16 vCPUs (AMD EPYC).", "HSE06 relaxation of the host's own cell in our DFT code (16 atoms): 50 s on 8 vCPUs (AMD EPYC).", "HSE06 band edges of the host in our DFT code (16 atoms): 128 s on 8 vCPUs (Intel Xeon).", "DD-RSH-CAM single point, with a search for lower states, in our DFT code, 2 runs (96 atoms): 243 to 611 s each on 8 vCPUs (AMD EPYC, Intel Xeon).", "DD-RSH-CAM relaxation, with a search for lower states, in our DFT code, 8 runs (96 atoms): 151 to 2,043 s each on 8 vCPUs (AMD EPYC, Intel Xeon).", "DD-RSH-CAM band edges of the host in our DFT code (16 atoms): 27 s on 16 vCPUs (AMD EPYC).", "DD-RSH-CAM relaxation of the host's own cell in our DFT code (16 atoms): 93 s on 8 vCPUs (AMD EPYC).", "DD-RSH-CAM band edges of the host in our DFT code (16 atoms): 83 s on 8 vCPUs (AMD EPYC).", "HSE06 single point of a reference in our DFT code, 2 runs (2 to 4 atoms): 8 to 24 s each on 8 vCPUs (AMD EPYC).", "r²SCAN single point, with a search for lower states, in our DFT code, 4 runs (96 atoms): 30 to 216 s each on 8 vCPUs (AMD EPYC, Intel Xeon).", "r²SCAN single point of a reference in our DFT code, 2 runs (2 to 4 atoms): 3 to 4 s each on 8 vCPUs (AMD EPYC).", "G₀W₀ of the host in our DFT code (16 atoms): 20 s on 16 vCPUs (AMD EPYC).", "G₀W₀ of a doped supercell in our DFT code, 2 runs (96 atoms): 57 to 78 s each on 16 vCPUs (AMD EPYC, Intel Xeon)."]}